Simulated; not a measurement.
{"formula": "HfGeF6", "space_group": "Fm-3m", "property": "elastic stiffness", "method": {"name": "r²SCAN, from the stresses under strains of about 1% with the atoms relaxed, at 0 K", "program": "dft", "known_error": "In our tests of r²SCAN on semiconductors and insulators without moments, the bulk modulus was typically 6% from the measured one (167 crystals), and the shear modulus 4%, mostly too high (57)."}, "notes": ["The constants are the independent ones, in Voigt's notation.", "The first three moduli are a polycrystal's, as Hill's means of Reuss's and Voigt's bounds, and they give the sound speeds and the Debye temperature. The hydrostatic bulk modulus is a single crystal's, in the limit of zero pressure. The minimum conductivity is Cahill's estimate of what vibrations alone would carry in the same solid fully disordered, at high temperature, and isn't the crystal's.", "An elastically stable crystal can still have unstable vibrations.", "The values leave out spin–orbit coupling.", "The remaining notes are on the crystal's structure and ground state.", "The gap of a halide in r²SCAN is typically 25 to 35% too narrow, by our tests."], "caution": "Some of these results are doubtful; see the notes after them.", "structure": {"cell": {"a": 8.48}, "sites": [["Hf", "4a", 0, 0, 0], ["Ge", "4b", 0.5, 0.5, 0.5], ["F", "24e", 0.2363, 0, 0]], "relaxed_in": "r²SCAN", "starting_structure": "a calculated one, made by putting other elements into a structure from the Materials Project or the Crystallography Open Database and relaxing it with the learned potential PET-OMat"}, "values": {"bulk_modulus_GPa": 65.0, "shear_modulus_GPa": 17.7, "young_modulus_GPa": 48.7, "poisson_ratio": 0.38, "elastically_stable": true, "elastic_constants_GPa": {"C11": 139, "C12": 28.0, "C44": 6.2}, "density_g_per_cm3": 3.98, "hydrostatic_bulk_modulus_GPa": 65.0, "bulk_modulus_bounds_GPa": [65.0, 65.0], "shear_modulus_bounds_GPa": [9.6, 25.9], "universal_anisotropy_index": 8.5, "bulk_over_shear_modulus": 3.67, "young_moduli_along_x_y_z_GPa": [129, 129, 129], "linear_compressibilities_along_x_y_z_per_TPa": [5.13, 5.13, 5.13], "longitudinal_sound_speed_km_per_s": 4.72, "transverse_sound_speed_km_per_s": 2.11, "mean_sound_speed_km_per_s": 2.38, "debye_temperature_K": 265, "minimum_lattice_thermal_conductivity_W_per_m_K": 0.7}, "ground_state": {"method": "r²SCAN", "program": "dft", "energy_above_hull_meV_per_atom": 116, "magnetic_order": "none"}, "notes_on_the_results": {"notes": ["The crystal is so anisotropic that its polycrystal's shear modulus, and what follows from that, is only a rough guide."]}, "run_times": {"this_property": ["r²SCAN relaxation in a fixed cell for the elastic constants, 3 runs (8 atoms, 5×5×5 k-mesh): from 8 s (1 step) to 16 s (3 steps) on 4 vCPUs (AMD EPYC), summing to 39 s."]}}